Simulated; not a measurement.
{"formula": "NaPtTeO6", "space_group": "P-31c", "property": "band gap", "method": {"name": "HSE06, without phonons or spin–orbit coupling", "program": "dft", "known_error": "We have no test on such magnets, and in our tests on 44 magnetic insulators of 3d metals HSE06 missed the measured gap by 0.7 eV on average."}, "notes": ["HSE06 with spin–orbit coupling isn't set up here for magnets.", "Spin–orbit coupling, which is left out, may change this gap.", "Coordinates of k are in the reciprocal axes of the conventional cell.", "The remaining notes are on the crystal's structure and ground state.", "Without a U, r²SCAN can turn an insulating oxide or halide with moments into a metal.", "r²SCAN can give a metal moments that are too large, or that the real one lacks, and can choose the wrong order."], "caution": "Some of these results are doubtful; see the notes after them.", "structure": {"cell": {"a": 5.189, "c": 10.108}, "sites": [["Na", "2b", 0, 0, 0], ["Pt", "2c", "1/3", "2/3", 0.25], ["Te", "2d", "2/3", "1/3", 0.25], ["O", "12i", 0.005, 0.3693, 0.6446]], "relaxed_in": "r²SCAN", "starting_structure": "a calculated one from the Alexandria database"}, "values": {"band_gap_eV": 0.62, "gap_type": "direct", "valence_top_at": "M", "conduction_bottom_at": "M", "least_direct_gap_eV": 0.62, "band_gap_with_spin_orbit_eV": null, "sizes_of_the_largest_moments_within_atomic_spheres_μB": {"Pt": 0.33, "O": 0.2}}, "ground_state": {"method": "r²SCAN", "program": "dft", "energy_above_hull_meV_per_atom": 43, "band_gap_eV": 0.0, "band_gap_with_spin_orbit_eV": 0.0, "magnetic_order": "ferromagnetic", "kind_of_order_is_decided_in_this_method": false}, "notes_on_the_results": {"notes": ["Both edges belong to the minority spin.", "The conduction bands are as low at a point near k = (0.4, 0, 0), to within 0.01 eV.", "HSE06 can hold up moments and open a false gap in a compound of a 4d or 5d metal that is really a metal, as many ruthenates and molybdates are.", "The structure was relaxed as a metal's, since r²SCAN leaves it no gap.", "The remaining notes are on the crystal's structure and ground state.", "The magnetic order is undecided, since the lowest states are too close to rank with confidence."]}, "run_times": {"this_property": ["HSE06 single point with band energies, 2 runs (18 atoms, 75 k-points, spin-polarised): 1.7 min (bands at 11 k-points) and 2.3 min (bands at 6 k-points) on 16 vCPUs.", "PBEsol+U single point (18 atoms, 12 k-points, spin-polarised): 7 s on 4 vCPUs (AMD EPYC).", "HSE06 single point (18 atoms, 75 k-points, spin-polarised): 60 s on 16 vCPUs (AMD EPYC).", "Together these used 80 vCPU-minutes."]}}